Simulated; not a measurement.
{"formula": "Nb2Cr4Ge3C3", "space_group": "C2/c", "property": "relaxed structure and formation energy", "method": {"name": "r²SCAN", "program": "dft", "known_error": "On magnetic metals in our tests, it missed measured formation enthalpies by 0.08 eV per atom and volumes by 2% on average. Its competing phases and elements may have used any of our builds. Put on one zero, their energies agreed within 0.13 meV per atom in nine of ten, but about one magnetic run in fifty ended in another state."}, "notes": ["A learned potential took the relaxation's first steps, and DFT finished it. No distortion of lower symmetry was looked for, except any that an order of spins or orbitals brings, so the crystal may be unstable against one.", "The hull is built from a list of measured and predicted phases of these elements, in the same method. Most of those were relaxed by a learned potential and then loosely by DFT, which in a few left the potential's cell as it was.", "In our tests the cohesive energies of 22 transition metals missed by 0.4 eV per atom on average, and a compound carries its elements' errors in proportion.", "The states at the Fermi level are averaged over about 0.1 eV.", "A label such as Cr1 counts that element's sites, in the structure's order.", "Our list of phases has no other structure of this formula, so none was compared.", "r²SCAN puts the magnetic metals Cr, Fe and Co too low in energy beside many of their compounds, so one that has been made can seem unstable, most of all where that element is among its competing phases. In our tests, the formation energies of CoSb, Co₂P, Zr₂Co, HfCo₂, FeGe, FeSi and Cr₃Si lay about 0.1 to 0.2 eV per atom above measured ones, but those of Pt's alloys with Cr or Fe (CrPt₃, FePt, FePt₃ and Fe₃Pt) lay about as far below.", "r²SCAN can give a metal moments that are too large, or that the real one lacks, and can choose the wrong order."], "caution": "Some of these results are doubtful; see the notes after them.", "structure": {"cell": {"a": 9.228, "b": 5.326, "c": 12.498, "beta": 104.25}, "sites": [["Nb", "8f", 0.0498, 0.0834, 0.8988], ["Cr", "8f", 0.1115, 0.416, 0.0852], ["Cr", "8f", 0.2219, 0.4167, 0.4149], ["Ge", "4e", 0, 0.5404, 0.25], ["Ge", "8f", 0.1882, 0.105, 0.25], ["C", "4c", 0.25, 0.25, 0], ["C", "8f", 0.0849, 0.2544, 0.5001]], "relaxed_in": "r²SCAN", "before_relaxation": {"source": "a calculated one from the Open Quantum Materials Database", "space_group": "C2/c", "cell": {"a": 9.121, "b": 5.259, "c": 12.553, "beta": 103.59}, "sites": [["Nb", "8f", 0.0499, 0.0828, 0.8974], ["Cr", "8f", 0.1091, 0.4147, 0.0812], ["Cr", "8f", 0.225, 0.4175, 0.419], ["Ge", "4e", 0, 0.5287, 0.25], ["Ge", "8f", 0.1937, 0.1102, 0.2488], ["C", "4c", 0.25, 0.25, 0], ["C", "8f", 0.0858, 0.2572, 0.5002]]}}, "values": {"formation_energy_eV_per_atom": -0.21, "energy_above_hull_meV_per_atom": 26, "cohesive_energy_eV_per_atom": 5.32, "band_gap_eV": 0.0, "states_at_fermi_level_per_eV_per_atom": 0.51, "unenhanced_sommerfeld_coefficient_mJ_per_K2_per_mol_of_atoms": 1.2, "density_g_per_cm3": 7.23, "volume_Å3_per_atom": 12.4, "magnetic_order": "antiferromagnetic", "kind_of_order_is_decided_in_this_method": true, "net_moment_μB_per_formula_unit": 0.0, "dimensions_of_bonding": 3, "is_polar": false, "nearest_neighbours_Å": {"Cr–C": 2.03, "Nb–C": 2.16, "Cr–Ge": 2.6}, "neighbours": {"Nb": "3 C (1 at 2.16 and 2 at 2.18 Å), 3 Ge (1 at 2.69 and 2 at 2.70 Å), 8 Cr (2 at 2.87 and 6 at 3.08 Å) and 1 Nb at 3.03 Å", "Cr1 and Cr2": "3 C at 2.03 to 2.05 Å, 3 Ge at 2.60 to 2.61 Å, 5 Cr (2 at 2.72 to 2.73 and 3 at 3.07 to 3.08 Å) and 4 Nb at 2.87 to 3.08 Å", "Ge1 and Ge2": "4 Cr at 2.60 to 2.61 Å, 2 Nb at 2.69 to 2.70 Å and 4 Ge at 2.90 Å", "C1 and C2": "4 Cr at 2.03 to 2.05 Å and 2 Nb at 2.16 to 2.18 Å [CCr₄Nb₂ octahedron, angles 83 to 98°]"}, "lowest_mixture_of_other_formulas": [{"formula": "Cr3GeC", "space_group": "Cmcm", "share_of_atoms": 0.556, "formation_energy_eV_per_atom": -0.04, "structure_is_from": "the Materials Project"}, {"formula": "Nb6C5", "space_group": "C2/m", "share_of_atoms": 0.306, "formation_energy_eV_per_atom": -0.699, "structure_is_from": "the Materials Project"}, {"formula": "Ge", "share_of_atoms": 0.139}], "energy_above_that_mixture_meV_per_atom": 26}, "notes_on_the_results": {"notes": ["Through its 3 C, Nb shares edges with 1 Nb and 2 Cr, and corners with 1 Nb (Nb–C–Nb 180°) and 8 Cr. Through its 3 C, each Cr shares edges with 1 Nb and 2 Cr, and corners with 4 Nb and 5 Cr (Cr–C–Cr 97 to 180°). That count leaves out Ge.", "The formation energy is relative to bcc Nb, antiferromagnetic bcc Cr, diamond Ge and graphite.", "In its magnetic order, a distortion shifts atoms by up to 0.02 Å, which is averaged out in the structure that is given."]}, "run_times": {"relaxation_and_ground_state": ["The learned potential PET-OMat, first guess at the structure, which DFT may not use (24 atoms): 10 s on 4 vCPUs (AMD EPYC).", "r²SCAN single point (24 atoms, 36 k-points, spin-polarised): 43 s on 4 vCPUs (Intel Xeon).", "r²SCAN single point, 72 runs: from 11 s (24 atoms, 144 k-points, spin-polarised, light settings) to 3.1 min (24 atoms, 180 k-points, spin-polarised, light settings) on 16 vCPUs, summing to 60 min.", "r²SCAN relaxation, 8 runs: from 23 s (24 atoms, 144 k-points, 7 steps) to 4.2 min (24 atoms, 144 k-points, spin-polarised, 11 steps) on 16 vCPUs, summing to 18 min.", "r²SCAN single point with band energies (24 atoms, 320 k-points, bands at 439 k-points, spin-polarised): 3.8 min on 16 vCPUs (AMD EPYC).", "Together these used 22 vCPU-hours."]}}